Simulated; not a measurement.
{"formula": "SrCu2GeS4", "space_group": "C2", "property": "Bader charges", "method": {"name": "r²SCAN, with Bader's analysis of the density", "program": "our DFT code", "known_error": "In our tests on over 100 crystals, our DFT code's and VASP's mean charges of an element differed by 0.01 e in the median, and by about 0.3 e at most, in perchlorates, where our DFT code's match a calculation with all the electrons."}, "notes": ["A Bader charge is not an oxidation state: in a salt it's usually smaller, and in an alloy it also counts how the atoms share the space.", "Our own script averages the atoms' charges, and gives any maximum of the density on a bond between two like atoms of a non-metal or metalloid to those atoms.", "The remaining notes are on the crystal's structure and ground state.", "r²SCAN puts Cu's and Ag's filled d levels too high, so such a compound's gap is typically 0.6 to 1.1 eV too narrow, and can close."], "structure": {"cell": {"a": 10.274, "b": 6.196, "c": 7.14, "beta": 131.76}, "sites": [["Sr", "2a", 0, 0, 0], ["Cu", "4c", 0.1915, 0.9521, 0.6235], ["Ge", "2b", 0, 0.5046, 0.5], ["S", "4c", 0.1649, 0.7196, 0.8349], ["S", "4c", 0.1693, 0.2846, 0.4922]], "relaxed_in": "r²SCAN", "starting_structure": "a calculated one from the Alexandria database"}, "values": {"mean_charges_e": {"Sr": 1.58, "Cu": 0.47, "Ge": 1.39, "S": -0.98}, "mean_basin_volumes_Å3": {"Sr": 19.3, "Cu": 15.6, "Ge": 12.4, "S": 26.6}}, "ground_state": {"method": "r²SCAN", "program": "our DFT code", "energy_above_hull_meV_per_atom": 38, "magnetic_order": "none"}, "notes_on_the_results": {"notes": ["The remaining notes are on the crystal's structure and ground state.", "The crystal lies 38 meV per atom above another structure of this formula, one from the Materials Project in space group P3_221."]}, "run_times": {"this_property": ["Our DFT code, r²SCAN single point with Bader charges (8 atoms, 240 k-points): 32 s on 4 vCPUs (Intel Xeon)."]}}